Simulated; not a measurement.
{"formula": "KTaO3", "space_group": "Pm-3m", "property": "an insulator's gap by GW with its levels iterated, and r²SCAN's screening held", "method": {"name": "evGW₀, starting from the crystal as relaxed in r²SCAN", "program": "VASP 6.6.1; our DFT code", "as_run": ["evGW₀, by VASP on top of our DFT code's G₀W₀, on the structure that r²SCAN relaxed in our DFT code, without spin–orbit coupling or phonons. The levels in G are iterated, while the orbitals and the screening stay r²SCAN's."], "by_quantity": ["band gap, least direct gap: evGW₀"], "in_general": "The quasiparticle levels are put back into the Green's function until they reproduce themselves, while the orbitals and the screening stay r²SCAN's. That suits s and p semiconductors, and fails where r²SCAN's bands are poor. Spin–orbit coupling and phonons are left out. On nine simple solids it missed measured gaps, with phonons' effect removed, by 0.1 eV on average and 0.4 at worst. Our DFT code calculates the first step and VASP the further cycles. Our own scripts extrapolate the first step in plane waves and k-points, add the cycles' change, and interpolate onto denser bands."}, "notes": ["evGW₀, by VASP on top of our DFT code's G₀W₀, on the structure that r²SCAN relaxed in our DFT code, without spin–orbit coupling or phonons. The levels in G are iterated, while the orbitals and the screening stay r²SCAN's.", "Spin–orbit coupling on Ta can narrow the gap by tenths of an eV or more where its p or d states form a band edge, above all a degenerate one."], "structure": {"cell": {"a": 3.99}, "sites": [["K", "1a", 0, 0, 0], ["Ta", "1b", 0.5, 0.5, 0.5], ["O", "3c", 0, 0.5, 0.5]], "relaxed_in": "r²SCAN", "starting_structure": "a measured one from the Crystallography Open Database"}, "values": {"band_gap_by_evGW₀_in_eV": 4.11, "least_direct_gap_by_evGW₀_in_eV": 4.82}, "notes_on_the_results": {"notes": ["Band gap by evGW₀: 4.11 eV, indirect, from R to Γ. The least direct gap is 4.82 eV, at Γ.", "Between the two edge states r²SCAN gives a gap of 2.62 eV, one step of GW from it gives 3.89 and evGW₀ gives 4.11.", "One step keeps only the share Z of the correction, 0.75 at the top and 0.81 at the bottom, and iterating the levels restores part of the rest.", "Convergence: the first step is our DFT code's, extrapolated in its k-mesh and basis, with a remainder that is fitted to higher cutoffs in small cells. What the cycles add to it is VASP's, on 32 k-points with the screening cut off at 100 eV. The numerical error is about ±0.09 eV, its largest part from the first step's extrapolations."], "on_the_method": {"caveats": ["The numerical error is about ±0.09 eV, its largest part from the first step's extrapolations."], "uncertainty_of_the_calculation": {"band gap": "0.09 eV"}}}, "run_times": {"this_calculation": ["Our DFT code, G₀W₀@r²SCAN quasiparticle energies with their ground state, 6 runs (5 atoms): from 3 s (2×2×2 k-mesh, 164 bands, 100 eV screening cutoff) to 3.4 min (2×2×2 k-mesh, 1,181 bands, 400 eV screening cutoff) on 4 vCPUs (AMD EPYC), summing to 5.3 min.", "Our DFT code, r²SCAN single point with band energies (5 atoms, 128 k-points, bands at 8 k-points): 1 s on 4 vCPUs (AMD EPYC)."]}}